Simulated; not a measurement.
{"formula": "NaCuBr4", "space_group": "P2_1/c", "property": "effective masses", "method": {"name": "r²SCAN+rVV10 without spin–orbit coupling or phonons, as the bare bands' conductivity masses, averaged over each edge's carriers at 300 K", "program": "The DFT code and BoltzTraP2 26.3.1"}, "notes": ["The layers lie in the ab plane.", "A carrier's mass is the harmonic mean over directions.", "The distance to the next band is the least at one k-point, among the states within 0.1 eV of the edge.", "Coordinates of k are in the reciprocal axes of the conventional cell."], "caution": "Some of these results are doubtful; see the notes after them.", "structure": {"cell": {"a": 6.859, "b": 4.154, "c": 12.874, "beta": 119.04}, "sites": [["Na", "2a", 0, 0, 0], ["Cu", "2d", 0.5, 0, 0.5], ["Br", "4e", 0.2153, 0.1745, 0.858], ["Br", "4e", 0.3298, 0.0077, 0.6184]], "relaxed_in": "r²SCAN+rVV10", "starting_structure": "a calculated one from the Alexandria database"}, "values": {"electron_mass_mₑ": 0.99, "electron_masses_by_direction_mₑ": {"at 6° from the normal to the ab plane": 0.63, "at 6° from a": 0.97, "along b": 2.4}, "electron_mass_within_layers_mₑ": 1.4, "electron_density_of_states_mass_mₑ": 1.1, "effective_density_of_conduction_states_at_300_K_per_cm3": 2.7e+19, "conduction_bottom_at": "zone-boundary point k = (0.5, 0, 0)", "distance_to_the_next_conduction_band_eV": 0.5, "hole_mass_mₑ": 2.4, "hole_masses_by_direction_mₑ": {"at 15° from the normal to the ab plane": 1.2, "at 15° from a": 3.6, "along b": 7.0}, "hole_mass_within_layers_mₑ": 4.4, "hole_density_of_states_mass_mₑ": 3.9, "effective_density_of_valence_states_at_300_K_per_cm3": 1.9e+20, "valence_top_at": "near k = (0.5, 0.1, 0)", "distance_to_the_next_valence_band_eV": 0.07}, "ground_state": {"method": "r²SCAN+rVV10", "program": "dft", "energy_above_hull_meV_per_atom": 64, "magnetic_order": "none"}, "notes_on_the_results": {"notes": ["The valence band comes within 0.02 eV of its top at the zone-boundary point k = (0.5, 0, 0) too.", "HSE06 puts a band edge in another valley, so the masses may differ from these.", "The gap of these bands, 0.31 eV, is well under HSE06's with spin–orbit coupling, 0.93, so their edges may be other states than the real ones, or have other shapes.", "The remaining notes are on the crystal's structure and ground state.", "In r²SCAN+rVV10, a gap as narrow as this crystal's is often half the real one, or less."], "on_the_method": {"known_error": "These bands' gap is far from HSE06's, which our tests don't cover, and a light band's mass can then be off by a factor of two or more."}}, "run_times": {"this_property": ["r²SCAN+rVV10 single point with band energies, 6 runs (12 atoms, 72 k-points): from 7 s (bands at 48 k-points) to 39 s (bands at 272 k-points) on 16 vCPUs (Intel Xeon), summing to 2.5 min.", "BoltzTraP2, band interpolation and Boltzmann transport (12 atoms, 6 bands, 642 irreducible k-points): 25 s on 4 vCPUs (AMD EPYC).", "Together these used 41 vCPU-minutes."]}}